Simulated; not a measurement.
{"material": "Ba₀.₅Pb₀.₅TiO₃/BaTiO₃ on BaTiO₃(001)", "family": "junctions of perovskite oxides", "design": {"substrate": "BaTiO3", "face": "001", "first": "Ba0.5Pb0.5TiO3", "second": "BaTiO3"}, "junction": "Ba₀.₅Pb₀.₅TiO₃/BaTiO₃ on BaTiO₃(001)", "structure": "perovskite", "substrate": "BaTiO₃", "face": "(001)", "method": {"program": "dft", "version": "0.2.0 for most permittivities and relaxations of superlattices", "settings": "PAW at 520 eV. Each layer is relaxed in r²SCAN as a strained bulk crystal. Its band edges are those of a dielectric-dependent hybrid, which is PBE0 with its share of exact exchange set once to the inverse of the layer's electronic permittivity in r²SCAN. r²SCAN adds the shifts from a finer k-mesh and from spin–orbit coupling. The potentials at the atoms of an r²SCAN superlattice line up the two layers, whose middles are held while the interfaces relax, and the barriers are the mean of its two interfaces'."}, "check_against_measurements": {"summary": "The barrier for holes was compared with five measured junctions (Schafranek et al., 2011; Treske et al., 2015; Baniecki et al., 2017; Kim et al., 2019; Hoffmann et al., 2026), which are too few for a verdict. Two of the five are photoemission values that their authors think 0.3 and 0.4 eV too small, and two more junctions were left out since laboratories disagree. Its mean error was 0.58 eV in a value, more than the measured values' mean size of 0.34 eV, and 0.43 eV in a change between two junctions, which beats predicting no change (0.73 eV) only through one of the five. Two barriers calculated as 1.1 eV were measured as 0.16 and 0.30 eV, and one calculated as −0.54 eV as 0.15 eV. HSE06, which hadn't been chosen beforehand, did better on the same five, with 0.37 eV in a value and 0.16 eV in a change. The barrier for electrons did worse than predicting no change, with a mean error of 1.2 eV on six junctions, whose values were derived from valence offsets and gaps, or from tunnelling fits that their authors call underestimates (Kim et al., 2017 and 2019; Cho et al., 2021). Alloys and the gaps are unchecked.", "properties": {"barrier for holes": {"bar": "missed, with too few cases, an error in a change of 0.43 eV, against a bar of 0.35 and 0.73 for predicting no change, and an error in a value of 0.58 eV, against a bar of 0.17", "least_change_taken_as_resolved": "0.75 eV"}}, "failed": {"barrier for electrons": "an error in a change of 0.83 eV, against a bar of 0.13 and 0.27 for predicting no change"}}, "warnings": "An alloy is one small ordered cell, the interfaces are undoped, and the atoms don't vibrate. Whether a layer could be grown, or would relax its strain, separate or take another structure, is untested. Each bulk layer keeps a centre of inversion, so a ferroelectric is calculated unpolarised. The superlattice's free planes can polarise. In five junctions with a titanate, barring their moves in the plane changed the r²SCAN line-up by up to 0.05 eV. Relaxed in the DFT code's r²SCAN, eleven alloys' lattice constants lay from 0.1% below to 0.8% above the interpolated ones, so an alloy's strains can be out by that much. Two B cations in equal amounts are in rock-salt order, whose gap may be far from a random alloy's. The layers share an AO plane at one interface and a BO₂ plane at the other, and the barriers are the mean of the two. Those planes leave no charge even where the cations' valences differ, so any electron gas is left out.", "definitions": "The barrier for electrons is the second layer's conduction edge less the first's, and that for holes is the first's valence edge less the second's. Of the four methods, the last is the result, and the only one that the check against measurements speaks of. The substrate only sets the lattice in the plane. Strain is positive under tension, against a lattice that in an alloy is interpolated linearly between calculated ones.", "barriers_from_the_first_layer_into_the_second_eV": {"r²SCAN": {"electrons": -0.051, "holes": 0.348}, "HSE06": {"electrons": -0.091, "holes": 0.628}, "dielectric-dependent hybrid": {"electrons": -0.027, "holes": 0.61}, "that hybrid with spin–orbit coupling": {"electrons": -0.017, "holes": 0.615}}, "calculated_alignment": "between straddling and staggered, as one barrier is under 0.1 eV", "layers": [{"material": "Ba₀.₅Pb₀.₅TiO₃", "is_an_ordered_model_of_an_alloy": true, "strains_along_the_cell_vectors_in_the_plane_percent": [0.77, 0.77], "principal_strains_in_the_plane_percent": [0.77, 0.77], "strain_along_the_growth_percent": -0.55, "mean_bonds_A": {"Ti–O": 1.989}, "mean_B_O_B_angles_degrees": {"in the plane": 179.3, "across the plane": 180.0}, "electronic_permittivity_r2scan": 6.75, "share_of_exact_exchange": 0.148, "orbitals_of_the_edges_r2scan": {"valence": {"O 2p": 0.753, "Pb 6s": 0.246}, "conduction": {"Ti 3d": 0.998}}, "gap_eV": {"r²SCAN": 1.875, "HSE06": 2.685, "dielectric-dependent hybrid": 2.62, "that hybrid with spin–orbit coupling": 2.59}, "structure_before_relaxing_A": {"symbols": ["O", "O", "O", "O", "O", "O", "O", "O", "O", "O", "O", "O", "Ti", "Ti", "Ti", "Ti", "Ba", "Pb", "Ba", "Pb"], "cell": [[5.649, 0.0, 0.0], [0.0, 5.649, 0.0], [0.0, 0.0, 7.892732]], "positions": [[1.271025, 1.553475, -0.197295], [4.095525, 1.271025, 0.197295], [1.553475, 4.377975, -0.197295], [4.377975, 4.095525, 0.197295], [0.282483, 0.0, 1.973183], [2.542017, 2.8245, 1.973183], [1.271025, 1.553475, 4.143661], [4.095525, 1.271025, 3.74907], [1.553475, 4.377975, 4.143661], [4.377975, 4.095525, 3.74907], [-0.282483, 0.0, 5.919549], [3.106983, 2.8245, 5.919549], [0.0, 0.0, 0.0], [2.8245, 2.8245, 0.0], [0.0, 0.0, 3.946366], [2.8245, 2.8245, 3.946366], [2.8245, 0.0, 1.973183], [0.0, 2.8245, 1.973183], [2.8245, 0.0, 5.919549], [0.0, 2.8245, 5.919549]]}, "structure_after_relaxing_A": {"symbols": ["O", "O", "O", "O", "O", "O", "O", "O", "O", "O", "O", "O", "Ti", "Ti", "Ti", "Ti", "Ba", "Pb", "Ba", "Pb"], "cell": [[5.649, 0.0, 0.0], [0.0, 5.649, 0.0], [0.0, 0.0, 7.885031]], "positions": [[1.404049, 1.420449, 7.884882], [4.244936, 1.420439, 0.00019], [1.404064, 4.228561, 7.884841], [4.244951, 4.228551, 0.000149], [0.000204, -9.7e-05, 1.971258], [2.824131, 2.824524, 1.971258], [1.404049, 1.420449, 3.942665], [4.244936, 1.420439, 3.942326], [1.404064, 4.228561, 3.942705], [4.244951, 4.228551, 3.942367], [5.648796, 9.7e-05, 5.913773], [2.824869, 2.824476, 5.913773], [-0.0, -0.0, 0.0], [2.8245, 2.8245, 0.0], [-0.0, -0.0, 3.942516], [2.8245, 2.8245, 3.942516], [2.824526, 2.5e-05, 1.971258], [0.000212, 2.824635, 1.971258], [2.824474, -2.5e-05, 5.913773], [-0.000212, 2.824365, 5.913773]]}}, {"material": "BaTiO₃", "is_an_ordered_model_of_an_alloy": false, "strains_along_the_cell_vectors_in_the_plane_percent": [0.0, 0.0], "principal_strains_in_the_plane_percent": [0.0, 0.0], "strain_along_the_growth_percent": -0.01, "mean_bonds_A": {"Ti–O": 1.997}, "mean_B_O_B_angles_degrees": {"in the plane": 180.0, "across the plane": 180.0}, "electronic_permittivity_r2scan": 6.04, "share_of_exact_exchange": 0.165, "orbitals_of_the_edges_r2scan": {"valence": {"O 2p": 1.0}, "conduction": {"Ti 3d": 1.0}}, "gap_eV": {"r²SCAN": 2.173, "HSE06": 3.222, "dielectric-dependent hybrid": 3.203, "that hybrid with spin–orbit coupling": 3.187}, "structure_before_relaxing_A": {"symbols": ["O", "O", "O", "O", "O", "O", "O", "O", "O", "O", "O", "O", "Ti", "Ti", "Ti", "Ti", "Ba", "Ba", "Ba", "Ba"], "cell": [[5.649, 0.0, 0.0], [0.0, 5.649, 0.0], [0.0, 0.0, 7.988]], "positions": [[1.271025, 1.553475, -0.199722], [4.095525, 1.271025, 0.199722], [1.553475, 4.377975, -0.199722], [4.377975, 4.095525, 0.199722], [0.282418, 0.0, 1.997], [2.542082, 2.8245, 1.997], [1.271025, 1.553475, 4.193722], [4.095525, 1.271025, 3.794278], [1.553475, 4.377975, 4.193722], [4.377975, 4.095525, 3.794278], [-0.282418, 0.0, 5.991], [3.106918, 2.8245, 5.991], [0.0, 0.0, 0.0], [2.8245, 2.8245, 0.0], [0.0, 0.0, 3.994], [2.8245, 2.8245, 3.994], [2.8245, 0.0, 1.997], [0.0, 2.8245, 1.997], [2.8245, 0.0, 5.991], [0.0, 2.8245, 5.991]]}, "structure_after_relaxing_A": {"symbols": ["O", "O", "O", "O", "O", "O", "O", "O", "O", "O", "O", "O", "Ti", "Ti", "Ti", "Ti", "Ba", "Ba", "Ba", "Ba"], "cell": [[5.649, 0.0, 0.0], [0.0, 5.649, 0.0], [0.0, 0.0, 7.987592]], "positions": [[1.412402, 1.412211, 7.987475], [4.236902, 1.412289, 0.000116], [1.412098, 4.236711, 7.987475], [4.236598, 4.236789, 0.000116], [0.000198, -4.3e-05, 1.996898], [2.824302, 2.824457, 1.996898], [1.412402, 1.412211, 3.993912], [4.236902, 1.412289, 3.99368], [1.412098, 4.236711, 3.993912], [4.236598, 4.236789, 3.99368], [5.648802, 4.3e-05, 5.990694], [2.824698, 2.824543, 5.990694], [0.0, 0.0, -0.0], [2.8245, 2.8245, -0.0], [-0.0, 0.0, 3.993796], [2.8245, 2.8245, 3.993796], [2.824537, -9e-06, 1.996898], [-3.7e-05, 2.824491, 1.996898], [2.824463, 9e-06, 5.990694], [3.7e-05, 2.824509, 5.990694]]}}], "superlattice": {"thicknesses_A": {"Ba₀.₅Pb₀.₅TiO₃": 21.7, "BaTiO₃": 26.0}, "atoms_held": [1, 3, 6, 8, 11, 14, 17, 20, 23, 26, 29, 31, 34, 36, 39, 42, 45, 48, 51, 53, 56, 59, 63, 66, 70, 73, 76, 79, 82, 85, 89, 92, 95, 98, 102, 105, 108, 111, 115, 118], "structure_before_relaxing_A": {"symbols": ["O", "O", "O", "O", "O", "O", "O", "O", "O", "O", "O", "O", "O", "O", "O", "O", "O", "O", "O", "O", "O", "O", "O", "O", "O", "O", "O", "O", "O", "O", "O", "O", "O", "Ti", "Ti", "Ti", "Ti", "Ti", "Ti", "Ti", "Ti", "Ti", "Ti", "Ti", "Ba", "Ba", "Ba", "Pb", "Pb", "Pb", "Ba", "Ba", "Pb", "Pb", "Pb", "O", "O", "O", "O", "O", "O", "O", "O", "O", "O", "O", "O", "O", "O", "O", "O", "O", "O", "O", "O", "O", "O", "O", "O", "O", "O", "O", "O", "O", "O", "O", "O", "O", "O", "O", "O", "O", "O", "O", "Ti", "Ti", "Ti", "Ti", "Ti", "Ti", "Ti", "Ti", "Ti", "Ti", "Ti", "Ti", "Ti", "Ba", "Ba", "Ba", "Ba", "Ba", "Ba", "Ba", "Ba", "Ba", "Ba", "Ba", "Ba", "Ba"], "cell": [[5.649, 0.0, 0.0], [0.0, 5.649, 0.0], [0.0, 0.0, 47.643509]], "positions": [[1.404049, 1.420449, 47.64336], [1.404049, 1.420449, 7.884882], [1.404049, 1.420449, 15.769913], [4.244936, 1.420439, 7.885221], [4.244936, 1.420439, 15.770252], [1.404064, 4.228561, 47.643319], [1.404064, 4.228561, 7.884841], [1.404064, 4.228561, 15.769872], [4.244951, 4.228551, 7.88518], [4.244951, 4.228551, 15.770211], [0.000204, 5.648903, 1.971258], [0.000204, 5.648903, 9.856289], [0.000204, 5.648903, 17.74132], [2.824131, 2.824524, 1.971258], [2.824131, 2.824524, 9.856289], [2.824131, 2.824524, 17.74132], [1.404049, 1.420449, 3.942665], [1.404049, 1.420449, 11.827696], [1.404049, 1.420449, 19.712727], [4.244936, 1.420439, 3.942326], [4.244936, 1.420439, 11.827357], [4.244936, 1.420439, 19.712388], [1.404064, 4.228561, 3.942705], [1.404064, 4.228561, 11.827736], [1.404064, 4.228561, 19.712767], [4.244951, 4.228551, 3.942367], [4.244951, 4.228551, 11.827398], [4.244951, 4.228551, 19.712429], [5.648796, 9.7e-05, 5.913773], [5.648796, 9.7e-05, 13.798804], [2.824869, 2.824476, 5.913773], [2.824869, 2.824476, 13.798804], [2.824869, 2.824476, 21.683835], [-0.0, -0.0, -0.0], [-0.0, -0.0, 7.885031], [-0.0, -0.0, 15.770062], [2.8245, 2.8245, 7.885031], [2.8245, 2.8245, 15.770062], [-0.0, -0.0, 3.942516], [-0.0, -0.0, 11.827547], [-0.0, -0.0, 19.712578], [2.8245, 2.8245, 3.942516], [2.8245, 2.8245, 11.827547], [2.8245, 2.8245, 19.712578], [2.824526, 2.5e-05, 1.971258], [2.824526, 2.5e-05, 9.856289], [2.824526, 2.5e-05, 17.74132], [0.000212, 2.824635, 1.971258], [0.000212, 2.824635, 9.856289], [0.000212, 2.824635, 17.74132], [2.824474, 5.648975, 5.913773], [2.824474, 5.648975, 13.798804], [5.648788, 2.824365, 5.913773], [5.648788, 2.824365, 13.798804], [5.648788, 2.824365, 21.683835], [1.412402, 1.412211, 23.680616], [1.412402, 1.412211, 31.668208], [1.412402, 1.412211, 39.6558], [4.236902, 1.412289, 23.680849], [4.236902, 1.412289, 31.668441], [4.236902, 1.412289, 39.656033], [4.236902, 1.412289, 0.000116], [1.412098, 4.236711, 23.680616], [1.412098, 4.236711, 31.668208], [1.412098, 4.236711, 39.6558], [4.236598, 4.236789, 23.680849], [4.236598, 4.236789, 31.668441], [4.236598, 4.236789, 39.656033], [4.236598, 4.236789, 0.000116], [0.000198, 5.648957, 25.677631], [0.000198, 5.648957, 33.665223], [0.000198, 5.648957, 41.652815], [2.824302, 2.824457, 25.677631], [2.824302, 2.824457, 33.665223], [2.824302, 2.824457, 41.652815], [1.412402, 1.412211, 27.674645], [1.412402, 1.412211, 35.662237], [1.412402, 1.412211, 43.649829], [4.236902, 1.412289, 27.674413], [4.236902, 1.412289, 35.662005], [4.236902, 1.412289, 43.649597], [1.412098, 4.236711, 27.674645], [1.412098, 4.236711, 35.662237], [1.412098, 4.236711, 43.649829], [4.236598, 4.236789, 27.674413], [4.236598, 4.236789, 35.662005], [4.236598, 4.236789, 43.649597], [5.648802, 4.3e-05, 21.683835], [5.648802, 4.3e-05, 29.671427], [5.648802, 4.3e-05, 37.659019], [5.648802, 4.3e-05, 45.646611], [2.824698, 2.824543, 29.671427], [2.824698, 2.824543, 37.659019], [2.824698, 2.824543, 45.646611], [-0.0, -0.0, 23.680733], [-0.0, -0.0, 31.668325], [-0.0, -0.0, 39.655917], [2.8245, 2.8245, 23.680733], [2.8245, 2.8245, 31.668325], [2.8245, 2.8245, 39.655917], [2.8245, 2.8245, 0.0], [-0.0, -0.0, 27.674529], [-0.0, -0.0, 35.662121], [-0.0, -0.0, 43.649713], [2.8245, 2.8245, 27.674529], [2.8245, 2.8245, 35.662121], [2.8245, 2.8245, 43.649713], [2.824537, 5.648991, 25.677631], [2.824537, 5.648991, 33.665223], [2.824537, 5.648991, 41.652815], [5.648963, 2.824491, 25.677631], [5.648963, 2.824491, 33.665223], [5.648963, 2.824491, 41.652815], [2.824463, 9e-06, 21.683835], [2.824463, 9e-06, 29.671427], [2.824463, 9e-06, 37.659019], [2.824463, 9e-06, 45.646611], [3.7e-05, 2.824509, 29.671427], [3.7e-05, 2.824509, 37.659019], [3.7e-05, 2.824509, 45.646611]]}, "structure_after_relaxing_A": {"symbols": ["O", "O", "O", "O", "O", "O", "O", "O", "O", "O", "O", "O", "O", "O", "O", "O", "O", "O", "O", "O", "O", "O", "O", "O", "O", "O", "O", "O", "O", "O", "O", "O", "O", "Ti", "Ti", "Ti", "Ti", "Ti", "Ti", "Ti", "Ti", "Ti", "Ti", "Ti", "Ba", "Ba", "Ba", "Pb", "Pb", "Pb", "Ba", "Ba", "Pb", "Pb", "Pb", "O", "O", "O", "O", "O", "O", "O", "O", "O", "O", "O", "O", "O", "O", "O", "O", "O", "O", "O", "O", "O", "O", "O", "O", "O", "O", "O", "O", "O", "O", "O", "O", "O", "O", "O", "O", "O", "O", "O", "Ti", "Ti", "Ti", "Ti", "Ti", "Ti", "Ti", "Ti", "Ti", "Ti", "Ti", "Ti", "Ti", "Ba", "Ba", "Ba", "Ba", "Ba", "Ba", "Ba", "Ba", "Ba", "Ba", "Ba", "Ba", "Ba"], "cell": [[5.649, 0.0, 0.0], [0.0, 5.649, 0.0], [0.0, 0.0, 47.643509]], "positions": [[1.410754, 1.414885, 47.647184], [1.404049, 1.420449, 7.884882], [1.40415, 1.4203, 15.773087], [4.244936, 1.420439, 7.885221], [4.244739, 1.420284, 15.773268], [1.410769, 4.234125, 47.647143], [1.404064, 4.228561, 7.884841], [1.404165, 4.22871, 15.773046], [4.244951, 4.228551, 7.88518], [4.244754, 4.228706, 15.773227], [0.000637, 5.648903, 1.972322], [0.000204, 5.648903, 9.856289], [-7.3e-05, 5.648903, 17.746605], [2.824533, 2.824524, 1.972328], [2.824131, 2.824524, 9.856289], [2.824219, 2.824524, 17.746607], [1.403522, 1.421444, 3.943926], [1.404049, 1.420449, 11.827696], [1.402953, 1.421365, 19.720981], [4.246355, 1.42139, 3.943933], [4.244936, 1.420439, 11.827357], [4.245676, 1.42136, 19.720929], [1.403537, 4.227566, 3.943966], [1.404064, 4.228561, 11.827736], [1.402968, 4.227645, 19.721021], [4.24637, 4.2276, 3.943974], [4.244951, 4.228551, 11.827398], [4.245691, 4.22763, 19.72097], [5.649123, 9.7e-05, 5.913916], [5.648796, 9.7e-05, 13.798804], [2.825022, 2.824476, 5.913921], [2.824869, 2.824476, 13.798804], [2.824483, 2.824476, 21.693321], [0.002598, 0.0, 0.001799], [0.0, 0.0, 7.885031], [-5.7e-05, 0.0, 15.773641], [2.8245, 2.8245, 7.885031], [2.824496, 2.8245, 15.773643], [0.000347, 0.0, 3.942905], [0.0, 0.0, 11.827547], [-0.00018, 0.0, 19.722442], [2.825404, 2.8245, 3.942912], [2.8245, 2.8245, 11.827547], [2.824291, 2.8245, 19.722437], [2.825711, 2.5e-05, 1.965212], [2.824526, 2.5e-05, 9.856289], [2.824393, 2.5e-05, 17.747063], [0.002423, 2.824635, 1.991171], [0.000212, 2.824635, 9.856289], [-9e-06, 2.824635, 17.74253], [2.82474, 5.648975, 5.913596], [2.824474, 5.648975, 13.798804], [5.649027, 2.824365, 5.917655], [5.648788, 2.824365, 13.798804], [5.648626, 2.824365, 21.67321], [1.40942, 1.415139, 23.664752], [1.412402, 1.412211, 31.668208], [1.412623, 1.412212, 39.656316], [4.239797, 1.415228, 23.664754], [4.236902, 1.412289, 31.668441], [4.237134, 1.412302, 39.656443], [4.241554, 1.415798, 0.003838], [1.409116, 4.233783, 23.664752], [1.412098, 4.236711, 31.668208], [1.412319, 4.23671, 39.656316], [4.239493, 4.23385, 23.664754], [4.236598, 4.236789, 31.668441], [4.23683, 4.236776, 39.656443], [4.24125, 4.23328, 0.003838], [-2.5e-05, 5.648957, 25.667737], [0.000198, 5.648957, 33.665223], [0.00046, 5.648957, 41.653196], [2.824471, 2.824457, 25.667736], [2.824302, 2.824457, 33.665223], [2.824841, 2.824457, 41.653197], [1.412855, 1.411755, 27.667324], [1.412402, 1.412211, 35.662237], [1.413389, 1.411769, 43.651602], [4.236423, 1.411813, 27.667274], [4.236902, 1.412289, 35.662005], [4.23706, 1.411903, 43.651483], [1.412551, 4.237167, 27.667324], [1.412098, 4.236711, 35.662237], [1.413085, 4.237153, 43.651602], [4.236119, 4.237265, 27.667274], [4.236598, 4.236789, 35.662005], [4.236756, 4.237175, 43.651483], [5.648838, 4.3e-05, 21.693332], [5.648921, 4.3e-05, 29.667317], [5.648802, 4.3e-05, 37.659019], [5.649634, 4.3e-05, 45.64645], [2.824571, 2.824543, 29.667317], [2.824698, 2.824543, 37.659019], [2.82536, 2.824543, 45.646451], [-5.4e-05, 0.0, 23.668462], [0.0, 0.0, 31.668325], [0.000184, 0.0, 39.65662], [2.824435, 2.8245, 23.668454], [2.8245, 2.8245, 31.668325], [2.824753, 2.8245, 39.656618], [2.827577, 2.8245, 0.001803], [-9e-06, 0.0, 27.668413], [0.0, 0.0, 35.662121], [0.000609, 0.0, 43.651072], [2.824505, 2.8245, 27.668414], [2.8245, 2.8245, 35.662121], [2.825058, 2.8245, 43.651073], [2.824489, 5.648991, 25.672685], [2.824537, 5.648991, 33.665223], [2.824938, 5.648991, 41.652836], [5.648968, 2.824491, 25.658734], [5.648963, 2.824491, 33.665223], [5.649438, 2.824491, 41.654366], [2.824344, 9e-06, 21.702485], [2.824477, 9e-06, 29.667938], [2.824463, 9e-06, 37.659019], [2.825588, 9e-06, 45.642468], [0.0, 2.824509, 29.666453], [3.7e-05, 2.824509, 37.659019], [0.001298, 2.824509, 45.656185]]}}, "run_times": ["r²SCAN relaxation of a strained layer in the DFT code, 4 runs (20 atoms): 22 to 109 s each on 16 vCPUs (AMD EPYC, Intel Xeon).", "r²SCAN bands and permittivity of a strained layer in the DFT code, 2 runs (20 atoms): 106 to 170 s each on 16 vCPUs (Intel Xeon).", "r²SCAN, HSE06, dielectric-dependent hybrid and spin–orbit levels of a strained layer in the DFT code, 2 runs (20 atoms): 122 to 180 s each on 16 vCPUs (AMD EPYC).", "r²SCAN relaxation of the superlattice (120 atoms): 124 s on 16 vCPUs (AMD EPYC)."]}